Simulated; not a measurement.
{"formula": "NaClO3", "space_group": "P2_13", "property": "the elastic constants, and the bulk, shear and Young's moduli, in HSE06+D3", "method": {"name": "small strains in HSE06, starting from the crystal as relaxed in HSE06+D3", "program": "dft", "run_in": "HSE06+D3", "as_run": ["The DFT code strained the relaxed crystal in HSE06+D3. Its stresses are corrected for a coarse k-mesh by runs of r²SCAN+rVV10."], "in_general": "The crystal is relaxed in HSE06, with D3 dispersion if its ground state is in HSE06+D3 or has layers, chains or molecules, and strained slightly along each independent direction, in its magnetic order. Each cell's atoms are relaxed on a coarse k-mesh, and r²SCAN's change of stress on a fine one corrects for that, except in magnetic, correlated or nearly gapless insulators. The moduli are Hill's means at 0 K. The DFT code relaxes the crystal and each strained cell's atoms, and gives the stresses. Our own scripts combine them and fit the constants."}, "notes": ["The DFT code strained the relaxed crystal in HSE06+D3. Its stresses are corrected for a coarse k-mesh by runs of r²SCAN+rVV10."], "values": {"bulk_modulus_in_HSE06+D3_in_GPa": 32, "shear_modulus_in_HSE06+D3_in_GPa": 17, "Young's_modulus_in_HSE06+D3_in_GPa": 42}, "structure": {"cell": {"a": 6.5}, "sites": [["Na", "4a", 0.0698, 0.0698, 0.0698], ["Cl", "4a", 0.4149, 0.4149, 0.4149], ["O", "12b", -0.001, 0.199, 0.4068]], "relaxed_in": "HSE06+D3", "starting_structure": "a measured one from the Crystallography Open Database"}, "notes_on_the_results": {"notes": ["Elastic constants in GPa (atoms relaxed under strains of about 1%): C₁₁ = 61.1, C₁₂ = 17.1, C₄₄ = 13.8.", "A polycrystal, by Hill's mean: bulk modulus 31.8 GPa, shear modulus 16.6 GPa, Young's modulus 42.5 GPa, Poisson's ratio 0.28.", "Held at the hybrid's lattice and not its own, and with its atoms relaxed, r²SCAN+rVV10 gives a bulk modulus of 32.5 GPa and a shear modulus of 16.4 GPa."]}, "run_times": {"this_calculation": ["r²SCAN+rVV10 relaxation in a fixed cell for the elastic constants, 3 runs (20 atoms, 5×5×5 k-mesh): from 17 s (5 steps) to 76 s (8 steps) on 16 vCPUs (AMD EPYC), summing to 2.7 min.", "HSE06+D3 relaxation in a fixed cell for the elastic constants, 2 runs (20 atoms, 3×3×3 k-mesh): 2.8 min (4 steps) and 3.2 min (6 steps) on 16 vCPUs (AMD EPYC).", "r²SCAN+rVV10 single point for the elastic constants, 2 runs (20 atoms, 3×3×3 k-mesh): 12 s each on 4 vCPUs (AMD EPYC).", "r²SCAN+rVV10 single point for the elastic constants, 2 runs (20 atoms, 5×5×5 k-mesh): 10 to 12 s each on 16 vCPUs (AMD EPYC).", "Together these used 2.4 vCPU-hours."]}}